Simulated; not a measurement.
{"film": "WSi2", "face": "tetragonal WSi₂(112)", "precursor": "WO2Cl2", "co_reactants": ["SiH2I2"], "about": "A calculated cycle of thermal atomic layer deposition (ALD), in growth on one face of the film itself, so it says nothing of nucleation on another material. Its values are calculated, and use a measurement only where they say so. The precursor and the process may never have been tried, and volatility wasn't calculated. * marks an adsorbed species, (g) a gas and (s) a solid. Formulas show which atoms are joined, and no multiple bonds.", "caveat": "In rev-vdW-DF2's tests of this slab with Cl, CO and an adatom, a finer k-mesh than the energies' moved an energy of adsorption by up to 0.005 eV (0.3%), a wider cell (where the site was the same) by 0.04 eV (2.4%), and more held layers by 0.09 eV (5.5%), where the percentages are of those energies' mean size. Its outer atoms shift off their symmetric places, in patterns that lie within 0.02 eV a cell of one another. The film is taken to be this form of the crystal, though it may grow in another, or be amorphous.", "series": ["Thermal ALD on tetragonal WSi₂(112) with SiH2I2, in which the metal's precursor changes", "Thermal ALD on tetragonal WSi₂(112) from WO2Cl2, in which the co-reactant changes", "Thermal ALD from WO2Cl2 and SiH2I2, in which the film or its face changes"], "conditions": "WO2Cl2 at 10 Pa for 2 s, then SiH2I2 at 100 Pa for 10 s, each followed by 5 s in vacuum.", "method": {"slab": "The slab was cut from the crystal at rev-vdW-DF2's lattice (a = 3.226, c = 7.858 Å), and is 8.4 Å thick, with its lowest 57% of atoms held and Si outermost. In rev-vdW-DF2 it had the lowest surface energy of 19 endings of 9 low-index faces that aren't polar, each in its smallest cell, at chemical potentials midway between those of the film's equilibria with its two neighbouring solids.", "dft": "Plane-wave PAW DFT in our DFT code. Each adsorbed fragment and each step was calculated alone on a slab about 11 to 14 Å wide. Learned potentials proposed poses and paths, and rev-vdW-DF2 gave the structures and the adsorbates' harmonic vibrations. r²SCAN+rVV10, optB88-vdW and RPBE are single points on those. optB88-vdW is close kin to rev-vdW-DF2, so their agreement shows little. RPBE has no dispersion, and can leave a molecule unbound on those structures, which acts as a false barrier to its landing, so its kinetics means little for bulky precursors.", "network": "The steps were listed by rule: the loss of each ligand, the scissions of small fragments, chosen transfers of H and of ligands, and the ways to volatile products. A step outside that list may be faster. A metal complex or silane that any of our cycles doses is taken only in the pose in which it lands, even where a step makes it on the face. Some have a form that is lower by 0.2 to about 2 eV, so such a step can be far too slow.", "rates": "Harmonic transition-state theory, on the adsorbates' own modes less a saddle's lowest, with those under 50 cm⁻¹ raised to that, and ideal gases with their full entropy. There's no tunnelling, and equivalent paths count once. Diffusion and a molecule's landing in its adsorbed state are assumed to have no barrier. An atom joins or leaves a solid, with no barrier, as a bare adatom. On a flat face a lone one usually lies well above the solid, so the last ligand may leave more easily at a real step or island. A metal atom can also do so with one of the face's O, as at a kink, and in a further run with one halogen. Either can give etching, which may or may not be real. Where DFT's layers of a compound film's own elements, or of Al or Zn, gather into islands, atoms also pass straight between those and the solids, which can speed etching as well as growth, though a step's values are a lone adatom's. Other atoms first have to leave theirs.", "simulation": "Our own mean-field rate equations, with 15 sites a nm² and nothing fitted to measurements, ran from the clean face for up to 100 cycles. Residues can go on building up for thousands, so even a growth that isn't marked as still changing may later fall, or stop. By-products never return, one with a metal, Si or B but no C or H leaves no faster than its vapour pressure in that functional allows (where it isn't also a reactant, and the calculated solids and 100 Pa of O2 can make it up; RPBE's is often many powers of ten above the others', and can give false etching), and the face keeps its structure. In a cycle, residues stay on top and block the face, and a solid that their chemical potentials favour is only noted. The precursor was also run by itself, on the steps that all its cycles on this face share, and once more with its metal's carbides, nitrides, oxides and phosphides free to grow and one atomic layer of the film within reach. Any carbon of its own can also become graphite, with no barrier, in a third such run, and in no other. In those three its own O, and its N except on a nitride, are crowded as its other fragments are. No other solid has a surface of its own, so the model can miss the growth of an oxide that ends a real window. The cycles ended sooner only where they repeated exactly, or were very slow to integrate. Any others are marked as still changing if their deposit varied by over 5% plus 0.005 atoms a nm² in the last 30, unless they swing. A swing's mean can depend on the time steps. The metal and each calculated compound of the film's two elements can grow, with no barrier to nucleation or to mixing, though a bare metal atom reaches a compound only through its pure solid, and one atomic layer of the earlier film can react in each cycle, or in the whole of a reactant's run by itself. Many windows rest on that depth. Si or B that nothing takes up stays adsorbed, so its dose limits itself by assumption. Bare foreign adatoms that are under 1e-20 a site name no solid, unless the face also holds islands of them, or bare carbon chains. A gas whose solids weren't calculated is assumed to have another halide's vapour pressure: WI3 takes WCl3's, WI4 takes WCl4's, WOI4 takes WOCl4's and WO2I2 takes WO2Cl2's. In rev-vdW-DF2 at 300 °C, 37 pairs of one metal's like chlorides, bromides and iodides, of which at least one was under 100 Pa, differed by a mean 0.8 powers of ten (6% of the free energy of vaporisation), and Mo's and Rh's fluorides by up to 4.", "crowding": "A fragment's binding weakens as in DFT's layers of it, or of one with the same two or more atoms other than H, and steeply beyond the densest, which a small cell can make too sharp for a large ligand. Any other, and NH3, is raised by the layer's spreading pressure times its van der Waals footprint, and if it's volatile by at most its binding. Any attraction in DFT's layers is left out, unless single atoms gather into islands. A gas with a calculated vapour pressure counts as volatile above 1e-4 Pa, a sharp switch that can itself start or stop the growth. Only this cycle's own layers lend their curves, so another cycle on this face may crowd the same fragment differently. A molecule that may lie on top of the layer takes almost no room, so one that evaporates slowly can pile up past a layer. A metal complex's saddle is raised as its reactants are, and any other by the mean of its two sides. There are no hydrogen bonds between unlike species, so NH3 and H2O are hindered too much. In 5678 of our rev-vdW-DF2 calculations of a fragment or a saddle in a layer of another, made after this rule was chosen, the mean rise was 0.52 eV, and 0.80 eV by this rule, whose mean error was 0.50 eV (77% of the rises' mean size). 40% of those layers were of O, CO, Cl or F, and 75% on pure metals. A full layer can jam, since a step's products need their whole size in it, which can give a false lack of growth. Growth can be very sensitive to those sizes: making one residue 7% smaller cut one cycle's a hundredfold, and giving fragments that differ only in H their own sizes, in place of one, moved some onsets by over 200 K, in several functionals alike. The model also assumes that H crowds only H, that bare metal atoms crowd only each other, that a co-reactant's own O, N, halogen, Si, B, Al or Zn species crowd only each other (but for O beside a halide or oxide precursor), and that all the rest crowd each other. In DFT's layers those groups do crowd each other. The assumption stands in for a real layer's defects and for reactions on top of it, so the groups' amounts can add up to more than a real face holds. One further run has a single group."}, "checks_against_measurements": ["This model missed our pass mark against published processes (70% of each outcome right, and temperatures within 50 K, better than guessing their median and 75% in order). So did an earlier version, whose cases guided its changes. It ran at its own doses, on flat faces, and is fitted to no case, but wasn't built blind to any. Growth counted, self-limited or not, at any temperature that the paper tried, unless one foreign solid stayed favoured. The figures are rev-vdW-DF2's. Its new cases are too few for a pass. Of 6 processes that grew the metal, it grew it in 3, but all of those are just old cases with one more dose. In 6 that grew an oxide or a nitride, it grew no metal, but nothing else either. For 7 precursors, its temperatures of decomposition were a mean 219 K from the published ones (42% of the absolute temperature; +162 K with its sign), or 120 K (23%; +40 K) if their carbon can become graphite, against 85 K for guessing their median. Many of the published ones are only upper bounds, and one is disputed. On the old cases, which are no test of the changes, it grew the metal in 19 of the 24 that did (RPBE in 4, and rev-vdW-DF2 in 2 if every adsorbate crowds every other), and wrongly in 3 of the 11 that didn't. It was off by 78 K (16%; +58 K) in 18 lowest reported temperatures of growth, against 47 K for guessing, and by 267 K (50%; +255 K) in 8 of decomposition, or 126 K (24%; +37 K) with graphite, against 86 K. Temperatures outside 50 to 650 °C count as those ends, and without graphite 9 of the 15 precursors didn't decompose below 650 °C. Most of the processes that grew the metal burn the ligands of Ru, Rh or Ir, and none confirms the model's growth from a chloride, or of a silicide or an aluminide.", "Against the tabulated enthalpies of 26 whole reactions of 12 precursors (halides, carbonyls and RuO₄), for each molecule of precursor, the mean absolute error was 1.57 eV (47% of the mean size) in rev-vdW-DF2, 1.59 (47%) in r²SCAN+rVV10, 1.94 (57%) in optB88-vdW and 1.76 (52%) in RPBE. Every one was too far uphill in every method, so the methods' spread doesn't show this error. VASP repeated three of them in all but RPBE, and was a further 0.05 to 0.36 eV uphill (2% to 13% of the error). In rev-vdW-DF2, 93 differences between them of over 0.3 eV (5.1 on average) were 15% off, and 95% had the right sign. So rev-vdW-DF2 missed our pass mark (0.5 eV and 15%). For 3 that burn two precursors' ligands, the mean absolute error was 5.53 eV (8.9% of the mean size) in rev-vdW-DF2, 4.46 (7.1%) in r²SCAN+rVV10, 5.67 (9.1%) in optB88-vdW and 4.88 (7.8%) in RPBE. So rev-vdW-DF2 missed our pass mark (the same).", "Against 15 barriers of small molecules on Ru, Rh, Ir and NiAl, derived from measurements (three are those of functionals that match molecular beams, one of them RPBE), the mean absolute error was 0.41 eV (46% of the mean size) in rev-vdW-DF2, 0.50 (55%) in r²SCAN+rVV10, 0.35 (39%) in optB88-vdW and 0.16 (18%) in RPBE. On average rev-vdW-DF2 put the 7 from the gas 0.56 eV (77%) too low, the 5 splittings on the surface 0.29 eV (31%) too low and the 3 recombinations 0.28 eV (22%) too high. In rev-vdW-DF2, 29 differences between them of over 0.2 eV (0.87 on average) were 58% off, and 86% had the right sign. So rev-vdW-DF2 missed our pass mark (0.2 eV and 25%, with differences under 50% off and 85% right in sign). RPBE met it. Trends between faces are barely tested. No measured case had a halogen, a precursor or a large ligand, or was on Mo or a silicide.", "Against 9 binding energies of H, O and small molecules on Ru, Rh and Ir, derived from measurements, the mean absolute error was 0.33 eV (29% of the mean size) in rev-vdW-DF2, 0.49 (43%) in r²SCAN+rVV10, 0.33 (29%) in optB88-vdW and 0.29 (25%) in RPBE. In rev-vdW-DF2, all of them were too strong. RPBE's error is mostly that of NH₃ and two alkanes, which it binds too weakly or not at all. In rev-vdW-DF2, 7 differences between them of over 0.2 eV (0.61 on average) were 25% off, and 100% had the right sign. So rev-vdW-DF2 missed our pass mark (0.2 eV and 25%, with differences under 50% off and 85% right in sign). Trends between faces are barely tested. No measured case had a halogen, a precursor or a large ligand, or was on Mo or a compound."], "this_network": {"fragments": 77, "steps": {"with a saddle": 107, "with no saddle on their lowest proposed path": 10, "with an estimated top": 6, "dropped, since a fragment of theirs falls apart by itself": 2}, "layers": 10}, "how_steps_are_given": "Each functional's list is the reaction energy and the barrier (electronic, in eV), and log10 of the rate constant per second at 200, 300 and 400 °C. All are for the bare face, and count from reactants that lie apart, so crowding changes them. A rate is the constant times each reactant's coverage, and a landing's is for one site at its dose's pressure. The bonds and the prefactor are rev-vdW-DF2's, and the prefactor goes with the electronic barrier at 300 °C. The lists of fastest steps rank only scissions, chosen transfers and desorption, and not additions or most other reverse steps, which may be faster.", "cycle": {"simulation": "rev-vdW-DF2's at 575 °C", "outcome": "self-limited growth, with solid SiO2 favoured", "its last cycle's balance for each W atom, to two figures, without traces but with side reactions, which an endless supply of gas can make huge": "WO2Cl2(g) + 32 SiH2I2(g) → WSi2(s) + SiCl2(g) + 27 SiI2(g) + 2 SiO(g) + 29 H2(g) + 6.4 HI(g) + 3.6 I(g)", "route": "One closed route along that cycle's net flows, for one unit of WSi2. Others run beside it, so its net reaction needn't be the balance.", "net": {"reaction": "WO2Cl2(g) + 5 SiH2I2(g) → WSi2(s) + SiCl2(g) + 2 SiO(g) + 10 HI(g)", "electronic energy, and free energy at 200, 300 and 400 °C with each gas at 1 bar, in eV": {"rev-vdW-DF2": [8.52, 3.77, 2.89, 2.02], "r²SCAN+rVV10": [9.82, 5.07, 4.19, 3.31], "optB88-vdW": [9.25, 4.5, 3.62, 2.74], "RPBE": [8.83, 4.08, 3.2, 2.32]}, "agreement": "The functionals agree on the sign at 300 °C, where they differ by up to 1.30 eV, or 37% of its mean size.", "by_other_methods": {"about": "Enthalpy at 298 K, partly from measurement. The gases and the solid's free atoms are in each method, in Gaussians, with rev-vdW-DF2's vibrations. The atoms condense by their elements' measured enthalpies of sublimation (CRC Handbook, 2000), and a compound forms from its elements in rev-vdW-DF2. It has no spin–orbit coupling, whose lowering of a heavy atom would put deposition further downhill. No rate or simulation uses it. Against the tabulated enthalpies of 12 reductions of gaseous halides and oxides by H₂, the mean absolute error was 0.46 eV (20% of the mean size) in ωB97M-V, 0.55 (23%) in ωB97M(2) and 0.35 (15%) in CCSD(T). So ωB97M-V missed our pass mark (0.5 eV and 15%). On the 26 reactions by which the slabs' methods were checked, the mean absolute error was 0.72 eV (21% of the mean size) in ωB97M-V, 0.85 (25%) in ωB97M(2) and 0.32 (9.4%) in CCSD(T). On the 3 that burn ligands, the mean absolute error was 1.68 eV (2.7% of the mean size) in ωB97M-V, 1.68 (2.7%) in ωB97M(2) and 0.32 (2.1%) in CCSD(T) (on the 1 that gave a value). No scored case had Rh or Ir.", "enthalpy_at_25_°C_eV": {"CCSD(T)": 7.82, "ωB97M-V": 7.25, "ωB97M(2)": 8.39}}}, "doses": [{"dose": "WO2Cl2", "sum": "WO2Cl2(g) + 3 Si* → WSi2(s) + SiCl2(g) + 2 O*", "steps": [{"step": "WO2Cl2(g) → WO2Cl2*", "rev-vdW-DF2": [-2.94, 0.0, 3.7, 3.6, 3.6], "r²SCAN+rVV10": [-3.32, 0.0, 3.7, 3.6, 3.6], "optB88-vdW": [-2.98, 0.0, 3.7, 3.6, 3.6], "RPBE": [-1.45, 0.0, 3.7, 3.6, 3.6]}, {"step": "WO2Cl2* → WO2Cl* + Cl*", "rev-vdW-DF2": [-0.85, 4.9, 6.3, 7.3], "r²SCAN+rVV10": [-1.03, 0.78, 4.6, 6.1, 7.1], "optB88-vdW": [-0.77, 0.74, 5.0, 6.4, 7.4], "RPBE": [-1.07, 0.47, 7.9, 8.8, 9.4], "bonds_at_the_saddle": "W–Cl 4.03 Å", "log10_prefactor": 13.0}, {"step": "WO2Cl* → WO2* + Cl*", "rev-vdW-DF2": [-0.09, 0.35, 8.5, 9.1, 9.6], "r²SCAN+rVV10": [-0.09, 0.41, 7.8, 8.6, 9.1], "optB88-vdW": [-0.08, 0.27, 9.3, 9.8, 10.1], "RPBE": [-0.17, 0.43, 7.6, 8.4, 9.0], "bonds_at_the_saddle": "W–Cl 2.66 Å", "log10_prefactor": 12.2}, {"step": "WO2* → WO* + O*", "rev-vdW-DF2": [0.23, 1.4, -1.3, 1.3, 3.2], "r²SCAN+rVV10": [0.24, 1.59, -3.3, -0.4, 1.7], "optB88-vdW": [0.2, 1.37, -1.0, 1.6, 3.3], "RPBE": [0.11, 1.36, -0.9, 1.6, 3.4], "bonds_at_the_saddle": "W–O 2.54 Å", "log10_prefactor": 13.6}, {"step": "WO* → W(s) + O*, as at a kink, with no saddle by assumption", "reaction_energy_eV": {"rev-vdW-DF2": -0.54, "r²SCAN+rVV10": -0.7, "optB88-vdW": -0.56, "RPBE": -0.1}}, {"step": "Cl* + Si* → SiCl*", "rev-vdW-DF2": [0.58, 0.9, 2.6, 4.3, 5.5], "r²SCAN+rVV10": [0.56, 0.95, 2.1, 3.9, 5.1], "optB88-vdW": [0.51, 0.86, 3.1, 4.7, 5.8], "RPBE": [0.59, 0.98, 1.8, 3.6, 4.9], "bonds_at_the_saddle": "Si–Cl 2.27 Å", "log10_prefactor": 12.2}, {"step": "SiCl* + Cl* → SiCl2*", "rev-vdW-DF2": [0.55, 6.5, 7.6, 8.3], "r²SCAN+rVV10": [0.29, 0.65, 5.5, 6.7, 7.5], "optB88-vdW": [0.25, 0.57, 6.3, 7.4, 8.1], "RPBE": [0.37, 0.7, 5.0, 6.3, 7.2], "bonds_at_the_saddle": "Cl–Si 2.30 Å", "log10_prefactor": 12.4}, {"step": "SiCl2* → SiCl2(g)", "rev-vdW-DF2": [2.21, 2.21, -5.4, -1.5, 1.2], "r²SCAN+rVV10": [2.61, 2.61, -9.7, -5.1, -1.8], "optB88-vdW": [2.17, 2.17, -5.0, -1.2, 1.4], "RPBE": [1.48, 1.48, 2.4, 4.9, 6.7], "log10_prefactor": 17.9}, {"step": "1/2 W(s) + Si* → 1/2 WSi2(s)", "times": "2", "reaction_energy_eV": {"rev-vdW-DF2": -0.52, "r²SCAN+rVV10": -0.62, "optB88-vdW": -0.48, "RPBE": -0.51}}]}, {"dose": "SiH2I2", "sum": "5 SiH2I2(g) + 2 O* → 2 SiO(g) + 10 HI(g) + 3 Si*", "steps": [{"step": "SiH2I2(g) → SiH2I2*", "times": "5", "rev-vdW-DF2": [-0.63, 0.0, 4.7, 4.6, 4.6], "r²SCAN+rVV10": [-0.66, 0.0, 4.7, 4.6, 4.6], "optB88-vdW": [-0.7, 0.0, 4.7, 4.6, 4.6], "RPBE": [0.18, 0.18, -1.7, -1.1, -0.7]}, {"step": "SiH2I2* → SiHI2* + H*", "times": "5", "rev-vdW-DF2": [-1.31, 0.18, 11.1, 11.3, 11.5], "r²SCAN+rVV10": [-1.46, 0.25, 10.4, 10.8, 11.1], "optB88-vdW": [-1.31, 0.22, 10.7, 11.0, 11.2], "RPBE": [-1.27, 0.28, 10.1, 10.5, 10.8], "bonds_at_the_saddle": "Si–H 1.58 Å", "log10_prefactor": 13.0}, {"step": "SiHI2* → SiI2* + H*", "times": "5", "note": "Its lowest proposed path had no saddle. Any further barrier is the height of a pose on that path over the lowest one.", "rev-vdW-DF2": [-0.42, 9.5, 9.9, 10.3], "r²SCAN+rVV10": [-0.5, 0.31, 8.9, 9.4, 9.8], "optB88-vdW": [-0.34, 0.38, 8.1, 8.8, 9.3], "RPBE": [-0.28, 0.48, 7.1, 8.0, 8.6], "log10_prefactor": 12.2}, {"step": "SiI2* → SiI* + I*", "times": "5", "rev-vdW-DF2": [-0.32, 0.05, 11.8, 11.9, 11.9], "r²SCAN+rVV10": [-0.39, 0.1, 11.2, 11.4, 11.5], "optB88-vdW": [-0.32, 0.07, 11.5, 11.6, 11.7], "RPBE": [-0.49, 0.06, 11.6, 11.8, 11.8], "bonds_at_the_saddle": "Si–I 2.63 Å", "log10_prefactor": 12.3}, {"step": "SiI* + H* → HI* + Si*", "times": "5", "note": "Its top isn't a converged saddle, but is held where a learned potential's was.", "rev-vdW-DF2": [1.33, 1.41, -0.2, 2.4, 4.2], "r²SCAN+rVV10": [1.57, 1.63, -2.6, 0.4, 2.5], "optB88-vdW": [1.43, 1.45, -0.6, 2.0, 3.9], "RPBE": [1.33, 1.5, -1.1, 1.6, 3.5], "log10_prefactor": 14.8}, {"step": "Si* + O* → SiO*", "times": "2", "rev-vdW-DF2": [-0.03, 0.36, 9.0, 9.6, 10.1], "r²SCAN+rVV10": [0.07, 0.41, 8.4, 9.2, 9.7], "optB88-vdW": [-0.04, 0.38, 8.8, 9.5, 10.0], "RPBE": [-0.12, 0.35, 9.1, 9.7, 10.2], "bonds_at_the_saddle": "O–Si 2.49 Å", "log10_prefactor": 12.8}, {"step": "SiO* → SiO(g)", "times": "2", "rev-vdW-DF2": [2.45, 2.45, -9.0, -4.6, -1.5], "r²SCAN+rVV10": [2.81, 2.81, -12.9, -7.8, -4.3], "optB88-vdW": [2.32, 2.32, -7.6, -3.5, -0.6], "RPBE": [1.97, 1.97, -3.9, -0.4, 2.0], "log10_prefactor": 16.9}, {"step": "H* + I* → HI*", "times": "5", "rev-vdW-DF2": [1.86, 1.86, -6.0, -2.6, -0.3], "r²SCAN+rVV10": [2.08, 2.08, -8.0, -4.3, -1.7], "optB88-vdW": [1.89, 1.93, -6.7, -3.3, -0.8], "RPBE": [1.87, 1.95, -6.9, -3.4, -1.0], "bonds_at_the_saddle": "I–H 1.79 Å", "log10_prefactor": 13.7}, {"step": "HI* → HI(g)", "times": "10", "rev-vdW-DF2": [0.34, 0.34, 11.5, 12.0, 12.3], "r²SCAN+rVV10": [0.36, 0.36, 11.3, 11.8, 12.2], "optB88-vdW": [0.37, 0.37, 11.2, 11.7, 12.1], "RPBE": [-0.03, 0.0, 13.0, 13.1, 13.1], "log10_prefactor": 15.0}]}]}, "competing_reactions": {"fastest_steps_of_each_reactant_and_ligand": {"WO2Cl2*": [{"step": "WO2Cl2* + Si* → WO2Cl* + SiCl*", "rev-vdW-DF2": [-0.27, 0.75, 4.9, 6.3, 7.3], "r²SCAN+rVV10": [-0.47, 0.77, 4.7, 6.1, 7.1], "optB88-vdW": [0.77, 4.8, 6.2, 7.2], "RPBE": [-0.48, 0.7, 5.4, 6.7, 7.6], "bonds_at_the_saddle": "W–Cl 2.54 Å, Cl–Si 2.62 Å", "log10_prefactor": 12.9}, {"step": "WO2Cl2* → WO2Cl* + Cl*", "values": "as above"}, {"step": "WO2Cl2* → WOCl2* + O*", "rev-vdW-DF2": [0.21, 1.09, 1.3, 3.3, 4.8], "r²SCAN+rVV10": [-0.05, 1.17, 0.5, 2.7, 4.2], "optB88-vdW": [0.29, 1.03, 2.0, 3.9, 5.2], "RPBE": [0.36, 1.17, 0.4, 2.6, 4.1], "bonds_at_the_saddle": "W–O 3.08 Å", "log10_prefactor": 12.9}, {"step": "WO2Cl2* → WO2Cl2(g)", "rev-vdW-DF2": [2.94, 2.94, -12.4, -7.1, -3.4], "r²SCAN+rVV10": [3.32, 3.32, -16.5, -10.5, -6.3], "optB88-vdW": [2.98, 2.98, -12.8, -7.4, -3.7], "RPBE": [1.45, 1.45, 3.5, 6.0, 7.7], "log10_prefactor": 18.8}], "SiH2I2*": [{"step": "SiH2I2* → SiH2I2(g)", "rev-vdW-DF2": [0.63, 0.63, 10.7, 11.7, 12.3], "r²SCAN+rVV10": [0.66, 0.66, 10.4, 11.4, 12.1], "optB88-vdW": [0.7, 0.7, 9.9, 11.0, 11.8], "RPBE": [-0.18, 0.0, 13.0, 13.1, 13.1], "log10_prefactor": 17.2}, {"step": "SiH2I2* → SiH2I* + I*", "rev-vdW-DF2": [-1.4, 0.16, 11.1, 11.4, 11.6], "r²SCAN+rVV10": [-1.54, 0.23, 10.4, 10.8, 11.1], "optB88-vdW": [-1.41, 0.21, 10.6, 10.9, 11.2], "RPBE": [-1.44, 0.33, 9.4, 9.9, 10.3], "bonds_at_the_saddle": "Si–I 2.55 Å", "log10_prefactor": 12.8}, {"step": "SiH2I2* → SiHI2* + H*", "values": "as above"}]}, "the_precursor_alone": {"about": "One dose and purge of the precursor on the clean face at 400 °C, in rev-vdW-DF2's simulation.", "gases_given_off_less_taken_up_per_nm2": {"WO2Cl2(g)": -7.1, "SiCl2(g)": 7.1, "SiCl4(g)": 0.0069}, "left_on_each_nm2": {"O*": 14, "SiO*": 0.38}, "one_of_its_routes": "1/2 WSi2(s) + WO2Cl2(g) → 3/2 W(s) + SiCl2(g) + 2 O*", "steps": [{"step": "WO2Cl2(g) → WO2Cl2*", "values": "as above"}, {"step": "WO2Cl2* → WO2Cl* + Cl*", "values": "as above"}, {"step": "WO2Cl* → WOCl* + O*", "rev-vdW-DF2": [0.05, 1.12, 1.0, 3.1, 4.5], "r²SCAN+rVV10": [-0.05, 1.34, -1.3, 1.2, 2.9], "optB88-vdW": [0.03, 1.1, 1.2, 3.3, 4.7], "RPBE": [0.09, 1.24, -0.3, 2.0, 3.6], "bonds_at_the_saddle": "W–O 2.33 Å", "log10_prefactor": 12.9}, {"step": "WOCl* → WO* + Cl*", "rev-vdW-DF2": [0.09, 0.54, 6.5, 7.5, 8.2], "r²SCAN+rVV10": [0.19, 0.59, 6.0, 7.1, 7.9], "optB88-vdW": [0.1, 0.56, 6.4, 7.4, 8.1], "RPBE": [-0.16, 0.54, 6.6, 7.6, 8.3], "bonds_at_the_saddle": "W–Cl 3.04 Å", "log10_prefactor": 12.3}, {"step": "WO* → W(s) + O*, as at a kink, with no saddle by assumption", "values": "as above"}, {"step": "1/2 WSi2(s) → 1/2 W(s) + Si*", "reaction_energy_eV": {"rev-vdW-DF2": 0.52, "r²SCAN+rVV10": 0.62, "optB88-vdW": 0.48, "RPBE": 0.51}}, {"step": "Cl* + Si* → SiCl*", "values": "as above"}, {"step": "SiCl* + Cl* → SiCl2*", "values": "as above"}, {"step": "SiCl2* → SiCl2(g)", "values": "as above"}]}, "by_thermodynamics": {"about": "Each reactant's most favourable overall reaction by itself or with the film, whatever its rate, among the calculated solids and this network's gases, by rev-vdW-DF2's free energy at 300 °C.", "WO2Cl2": {"reaction": "3/4 WSi2(s) + WO2Cl2(g) → SiO2(s) + 7/4 W(s) + 1/2 SiCl4(g)", "electronic energy, and free energy at 200, 300 and 400 °C with each gas at 1 bar, in eV": {"rev-vdW-DF2": [-3.83, -3.12, -2.98, -2.85], "r²SCAN+rVV10": [-4.46, -3.75, -3.62, -3.48], "optB88-vdW": [-4.1, -3.38, -3.25, -3.11], "RPBE": [-2.79, -2.08, -1.95, -1.81]}, "agreement": "The functionals agree on the sign at 300 °C, where they differ by up to 1.67 eV, or 57% of its mean size."}, "SiH2I2": {"reaction": "SiH2I2(g) → 1/2 Si(s) + 1/2 SiI4(g) + H2(g)", "electronic energy, and free energy at 200, 300 and 400 °C with each gas at 1 bar, in eV": {"rev-vdW-DF2": [-0.11, -0.29, -0.32, -0.35], "r²SCAN+rVV10": [-0.06, -0.24, -0.27, -0.3], "optB88-vdW": [-0.1, -0.27, -0.3, -0.34], "RPBE": [0.06, -0.11, -0.14, -0.17]}, "agreement": "The functionals agree on the sign at 300 °C, where they differ by up to 0.18 eV, or 70% of its mean size."}}, "decomposition_in_the_gas": {"method": "Single points in Gaussian bases in our DFT code, on PBE0-D3(BJ) structures, for the single steps that a search with the learned potential OrbMol-v2 found likeliest. Saddles have transition-state theory's rates, and bonds that break without one a ceiling, from rejoining at every collision. The rates are for 10 Pa of the vapour in 100 Pa of N2, and are forward ones alone, so less is lost where the products rejoin. Surfaces, chains and routes of several steps aren't counted, and can be far faster. Against 5 measured rates of silanes' and aluminium alkyls' eliminations at high pressure, the rates were off by a mean factor of 18.1 in ωB97M-V, 19.8 in PBE0-D3(BJ) and 86.0 in r²SCAN-D4. As free-energy barriers, in ωB97M-V, 8 differences between them of over 0.2 eV (0.68 on average) were 29% off, and 100% had the right sign. So ωB97M-V missed our pass mark (tenfold, with differences under 50% off and 85% right in sign). No transition metal's rate was checked, nor the slowing at low pressure. These rates aren't in the simulation.", "WO2Cl2": {"fastest_at_400_°C": "WO2Cl2 → WO2Cl + Cl", "log10 of a ceiling on the calculated channels' forward rate per second at 200, 300 and 400 °C": {"ωB97M-V": [-31.6, -23.5, -17.9], "PBE0-D3(BJ)": [-32.3, -24.1, -18.4], "r²SCAN-D4": [-33.5, -25.1, -19.2], "ωB97M(2)": [-32.5, -24.3, -18.6], "CCSD(T)": [-31.6, -23.5, -17.9]}}, "SiH2I2": {"fastest_at_400_°C": "SiH2I2 → SiHI + HI", "log10 of the calculated channels' forward rate per second at 200, 300 and 400 °C": {"ωB97M-V": [-13.2, -8.7, -5.7], "PBE0-D3(BJ)": [-14.2, -9.5, -6.2], "r²SCAN-D4": [-14.1, -9.3, -6.1], "ωB97M(2)": [-13.8, -9.3, -6.1], "CCSD(T)": [-13.5, -9.0, -5.8]}}}}, "simulated_growth": {"about": "Simulated every 25 °C. Growth is the metal's atoms a nm² in the last cycle, and counts from 0.15. It's unlimited, as in chemical vapour deposition, if it's over 30 or if a dose of the precursor by itself still deposits over a quarter as much after 200 to 1,900 s of it, on the shared steps, which lack any traps or routes that this cycle's add. That deposit may then still be changing, by tenfold or more. What one reactant deposits otherwise is named at about that share, and etching is a net loss of the metal. Such rates assume an endless supply of gas. Self-limited growth needn't be saturated, since the cycle may clear the residues that stop a reactant by itself. A window is where growth is self-limited, the metal's share of the deposit is within 9 at.% of the film's, the precursor doesn't go on depositing with its residues, and no foreign solid is named. One is named only if it's favoured at the end of every dose (in unlimited growth, of the precursor's), among the elements and the incomplete set of compounds, nearly all binary, that were calculated. The face also has to hold over one atom a nm² of each of its foreign elements, even if only in whole ligands, so a solid may be favoured within a window too. Of several, the one that gains most for each of its atoms is named, though another may be more stable. All four functionals put every checked deposition from a halide, a carbonyl or RuO4 too far uphill, by about half of its enthalpy's mean size, so a lack of growth, or etching, may be false even where they agree.", "doubt": "SiO leaves as fast as its vapour pressure in the model allows at 550 to 650 °C in rev-vdW-DF2; 550 to 650 °C in optB88-vdW; 425 °C in RPBE. That rate is an upper bound, and the pressure can be several powers of ten off, so any etching, onset or end of growth there is unsure. In rev-vdW-DF2 WO2Cl2's dose is over 10,000 times its vapour pressure at 50 °C, so it would probably just condense there. The model doesn't let it, so any growth there may be false. Near or below the simulated amounts of I* and O*, DFT's layers rebuild the face or react, so their saturation is unsure, and a real face may go on reacting.", "rev-vdW-DF2": {"outcomes": {"50 to 550 °C": "no growth of WSi2, with solid SiO2 favoured", "575 to 650 °C": "self-limited growth, with solid SiO2 favoured"}, "°C": [100, 150, 200, 250, 300, 350, 400], "W in a cycle": [0, 0, 0, 0, 0.019, 0, 0], "Si in a cycle": [0.011, 0, 0.0065, 0.048, 0.0056, 0], "W from the precursor alone": [0, 0, 0, 0, 0, 0, 0], "still_changing_in_the_last_cycle": "125, 275 to 325 and 425 to 475 °C", "earlier_cycles_that_did_grow_where_the_last_doesn't,_if_ten_or_more": {"150 °C": 11}, "at_400_°C_where_the_cycles_give_no_growth": {"left_on_each_nm2": {"O*": 16, "SiO*": 5.2, "Si*": 1.5, "H*": 0.12}, "most_limiting_step": "The face is still slowly filling with O, of which the doses remove less than they bring."}}, "r²SCAN+rVV10": {"outcomes": {"50 to 650 °C": "no growth of WSi2, with solid SiO2 favoured"}, "°C": [100, 150, 200, 250, 300, 350, 400], "W in a cycle": [0, 0.0061, 0, 0, 0.012, 0.013, 0], "Si in a cycle": [0, 0.012, 0, 0.0059, 0.03, 0.026, 0], "W from the precursor alone": [0, 0, 0.022, 0, 0, 0, 0], "still_changing_in_the_last_cycle": "300 to 375 °C", "at_400_°C_where_the_cycles_give_no_growth": {"left_on_each_nm2": {"O*": 16, "SiO*": 5.6, "Si*": 0.39, "H*": 0.11}, "most_limiting_step": "The face is still slowly filling with O, of which the doses remove less than they bring."}}, "optB88-vdW": {"outcomes": {"50 to 550 °C": "no growth of WSi2, with solid SiO2 favoured", "575 to 650 °C": "self-limited growth, with solid SiO2 favoured"}, "°C": [100, 150, 200, 250, 300, 350, 400], "W in a cycle": [0, 0, 0, 0, 0.051, 0, 0], "Si in a cycle": [0, 0, 0.027, 0.1, 0, 0], "W from the precursor alone": [0, 0.016, 0, 0, 0, 0, 0], "still_changing_in_the_last_cycle": "300 to 325 °C", "earlier_cycles_that_did_grow_where_the_last_doesn't,_if_ten_or_more": {"175 °C": 11}, "at_400_°C_where_the_cycles_give_no_growth": {"left_on_each_nm2": {"O*": 15, "Si*": 4.2, "SiO*": 4.1, "H*": 0.23}, "most_limiting_step": "The face is still slowly filling with O, of which the doses remove less than they bring."}}, "RPBE": {"outcomes": {"50 to 400 °C": "no growth of WSi2, with solid SiO2 favoured", "425 to 475 °C": "no growth of WSi2", "500 to 650 °C": "self-limited growth, off the film's composition"}, "°C": [100, 150, 200, 250, 300, 350, 400], "W in a cycle": [0.0071, 0.0053, 0, 0, 0, 0, 0.021], "Si in a cycle": [0, -0.012, 0, 0, 0, 0.0075, -0.022], "W from the precursor alone": [0, 0.011, 0, 0, 0, 0, 0], "still_changing_in_the_last_cycle": "125 to 150 °C", "earlier_cycles_that_did_grow_where_the_last_doesn't,_if_ten_or_more": {"175 °C": 12}, "at_400_°C_where_the_cycles_give_no_growth": {"left_on_each_nm2": {"O*": 12, "I*": 1.6, "H*": 0.095}}}, "rev-vdW-DF2, if every adsorbate crowds every other": {"50 to 525 °C": "no growth of WSi2, with solid SiO2 favoured", "550 to 600 °C": "no growth of WSi2", "625 to 650 °C": "self-limited growth, with solid SiO2 favoured"}, "rev-vdW-DF2, if a metal atom can join or leave the film with one halogen, as at a kink": {"50 to 550 °C": "no growth of WSi2, with solid SiO2 favoured", "575 to 650 °C": "self-limited growth, with solid SiO2 favoured"}}, "one_simulated_cycle": {"about": "Cycle 24 of rev-vdW-DF2's simulation at 575 °C, on each nm². Only the largest amounts are given.", "doses": [{"dose": "WO2Cl2", "gases_given_off_less_taken_up": {"WO2Cl2(g)": -0.24, "SiCl2(g)": 0.24, "SiO(g)": 0.15}, "left_after_its_purge": {"O*": 14, "SiO*": 5.2, "Si*": 1.4}, "change_in_solids": {"WSi2(s)": 0.24}}, {"dose": "SiH2I2", "gases_given_off_less_taken_up": {"SiH2I2(g)": -7.7, "H2(g)": 6.9, "SiI2(g)": 6.5, "HI(g)": 1.5, "I(g)": 0.85, "SiO(g)": 0.32}, "left_after_its_purge": {"O*": 14, "SiO*": 4.6, "Si*": 2.9}, "change_in_solids": {}}]}, "simulated_window_up_to_400_°C": {"rev-vdW-DF2": "none", "r²SCAN+rVV10": "none", "optB88-vdW": "none", "RPBE": "none", "agreement": "No functional has one.", "rev-vdW-DF2, if every adsorbate crowds every other": "none", "rev-vdW-DF2, if a metal atom can join or leave the film with one halogen, as at a kink": "none"}}